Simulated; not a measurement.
{"formula": "Ca3HfZr2N6", "space_group": "C2/m", "property": "point defect", "of": {"defect": "Hf vacancy"}, "method": {"name": "r²SCAN supercell at one k-point, searched from several starting structures in PBEsol, corrected for its size, and set against HSE06's band edges", "program": "VASP 6.6.1, with our DFT code for the band edges and the permittivity, and pydefect 0.10.1 for the correction"}, "notes": ["Charges from +2 to −4 were calculated, in a supercell of 72 atoms whose images lie 9.9 Å apart. There, at one mean-value k-point, away from Γ, VASP relaxed 51 defect structures with PBEsol, and then, with r²SCAN, the best at each charge that the defect held. A relaxation stops, often at its first step in the second functional, once it is predicted to gain under 4 meV more in the first or 8 meV in the second, and that gain is counted. One that runs out of steps may have up to 50 meV left. The size correction (after Kumagai and Oba) uses a static permittivity of 29 to 93 by axis.", "At a charge of −2 or above, the vacancy's holes can bond the anions around it in many ways. So further starting structures brought those anions together, or moved one towards the empty site. The most promising new structures, if any, were also relaxed in r²SCAN, and count where it finds them clearly lower. A still lower one isn't ruled out.", "N₂ is taken as no richer than at 1000 K and 1 bar, and all else is at 0 K."], "caution": "Some of these results are doubtful; see the notes after them.", "structure": {"cell": {"a": 14.691, "b": 3.3, "c": 6.767, "beta": 105.31}, "sites": [["Ca", "2a", 0, 0, 0], ["Ca", "4i", 0.3335, 0, 0.6664], ["Hf", "2c", 0, 0, 0.5], ["Zr", "4i", 0.3337, 0, 0.1672], ["N", "4i", 0.1578, 0, 0.6016], ["N", "4i", 0.1744, 0, 0.0638], ["N", "4i", 0.4927, 0, 0.2718]], "relaxed_in": "r²SCAN", "starting_structure": "a calculated one from the Alexandria database"}, "values": {"host_band_gap_eV": 1.41, "stable_charges": [2, -4], "further_charges_may_be_stable": true, "transition_levels": [{"charges": "+2/-4", "above_valence_band_eV": 0.85, "below_conduction_band_eV": 0.56}], "formation_energy_with_fermi_level_at_valence_band_top_eV": {"+2": 4.98, "0": 7.18, "-2": 9.13, "-4": 10.1}, "formation_energy_with_fermi_level_in_mid_gap_eV": 6.39, "growth_for_these_energies": {"favours_the_defect": "most", "chemical_potentials_from_elements_at_0_K_eV": {"Hf": -4.26}, "in_equilibrium_with": ["N₂ gas at 1000 K and 1 bar", "solid CaHfN₂ from the Materials Project", "solid Ca₄HfN₄ from the Materials Project"]}, "opposite_growth": {"chemical_potentials_from_elements_at_0_K_eV": {"Hf": -1.03}, "in_equilibrium_with": ["elemental Ca", "solid CaHfN₂ from the Materials Project", "solid CaZrN₂ from the Materials Project", "solid CaZr₂N₃ from our own calculations"], "adds_to_formation_energy_eV": 3.23}}, "ground_state": {"method": "r²SCAN", "program": "our DFT code", "energy_above_hull_meV_per_atom": 1, "magnetic_order": "none"}, "notes_on_the_results": {"notes": ["Aligned by the mean electrostatic potential, HSE06's valence-band top lies 0.45 eV below r²SCAN's, and its conduction-band bottom 0.12 eV above r²SCAN's, whose gap is 0.85 eV with the supercell's settings. These values leave out spin–orbit coupling, which narrows the ground state's gap by 0.02 eV. Unless it is said below, a deep level stays put while those edges move, so its depth changes by that edge's shift.", "The level (+2/−4) takes more than one electron at once (negative U), and there the charge +1 lies 0.28 eV higher with its electron self-trapped (and its self-interaction taken out), 0 lies 0.49 eV higher, −1 lies 1.04 eV higher, −2 lies 0.74 eV higher and −3 lies 0.04 eV higher.", "At a charge of −4, its 6 nearest N (at first 2.24 Å away) move about 0.25 Å outwards. At a charge of +2, one N atom nearby moves 2.0 Å, and then has 2 N at 1.34 Å.", "At a charge of −4 the defect can capture a hole from the valence-band top, which frees 0.81 eV. Its luminescence isn't settled, since its level (−3/−4) turns on whether one of its orbitals moves with a band edge, which is in doubt, so these numbers are only for information. The atoms then move, by 1.1 amu^½ Å in mass-weighted distance, and give 0.36 eV to phonons, so the emission peaks at 0.45 eV. Of that relaxation, 0.26 eV is the correction for the cell's size, mostly for the ions' polarisation beyond it. The motion and its forces are only those within the cell. By the forces that set off that motion, the phonons' mean energy is 46 meV, and so the Huang–Rhys factor is 7.8. That makes the band 0.30 eV wide at half its height in the cold, and 0.36 eV at 300 K. The two states' parabolas cross 0.14 eV up, which is the classical barrier to capture without light. Any error in HSE06's gap passes into these energies. This capture is at the level (−3/−4), 0.81 eV above the valence-band top and 0.60 eV below the conduction-band bottom. That isn't among the levels above, since the state at a charge of −3 misses being stable by 0.04 eV where it comes nearest. In that state, with one unpaired electron and 62% of the atoms' spin on four N, its 6 nearest N (at first 2.24 Å away) move about 0.25 Å outwards.", "These numbers aren't settled, and are only for information. With the Fermi level at the valence-band top, the formation energy came out at 9.29 eV at a charge of −3.", "With the Fermi level at the valence-band top, the formation energy is 6.11 eV at a charge of +1 and 8.58 eV at −1. By these runs those charges are never stable.", "The size correction reaches 1.6 eV, so the energy at a charge of −4 is less sure. Only the nearest neighbours are listed, so longer bonds may be left out.", "The remaining notes are on the crystal's structure and ground state.", "At its size, the gap in r²SCAN is typically 20 to 40% too narrow, by our tests, and can be under half the real one."], "on_the_method": {"known_error": "This sort of defect wasn't checked systematically, but donors' levels deeper than 0.1 eV were 0.4 eV from measured ones on average, and anion vacancies' 0.6 eV; formation energies were 0.5 eV off for Schottky and Frenkel pairs, nearly all in halides, and a like calculation of neutral oxygen vacancies was 0.8 eV off."}}, "run_times": {"this_property": ["Our DFT code, r²SCAN single point (12 atoms, 64 k-points): 11 s on 4 vCPUs (AMD EPYC).", "Our DFT code, HSE06 single point with band energies (12 atoms, 96 k-points, bands at 2 k-points): 52 min on 16 vCPUs (AMD EPYC).", "Our DFT code, r²SCAN single point with band energies (12 atoms, 135 k-points, bands at 4 k-points): 20 s on 4 vCPUs (Intel Xeon).", "Our DFT code, r²SCAN DFPT Γ-point phonons, permittivity and Born charges with their ground state (12 atoms, 160 k-points, further k-points of its own for the field's response): 89 s on 16 vCPUs (AMD EPYC).", "pydefect, finite-size charge corrections, 52 runs: 2 to 7 s each on 4 vCPUs, summing to 2.1 min.", "Its runs, timed or not, include those on the perfect crystal, and any on an element, but not those behind its hull of competing phases."]}}